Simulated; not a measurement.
{"formula": "CaAuInGa", "space_group": "C2/m", "property": "relaxed structure and formation energy", "method": {"name": "r²SCAN", "program": "our DFT code", "known_error": "On alloys and other crystals with few anions or none in our tests, it missed measured formation enthalpies by 0.05 eV per atom and volumes by 1.5% on average. Its competing phases and elements may have used one too. Put on one zero, their energies agreed within 0.13 meV per atom in nine of ten, but about one magnetic run in fifty ended in another state."}, "notes": ["A learned potential took the relaxation's first steps, and DFT finished it. No distortion of lower symmetry was looked for, except any that an order of spins or orbitals brings, so the crystal may be unstable against one.", "The values with spin–orbit coupling rest on a further run, with no atom moved. All the others leave it out. In our tests on six compounds, our DFT code and VASP differed by 0.01 eV per atom on average in the coupling's effect on the formation energy.", "The hull is built from a list of measured and predicted phases of these elements, in the same method. Most of those were relaxed by a learned potential and then loosely by DFT, which in a few left the potential's cell as it was.", "In our tests the cohesive energies of 22 transition metals missed by 0.4 eV per atom on average, and a compound carries its elements' errors in proportion.", "The states at the Fermi level are averaged over about 0.1 eV.", "The formation energy is relative to fcc Ca, fcc Au, tetragonal In and α-Ga.", "Our list of phases has no other structure of this formula, so none was compared."], "values": {"formation_energy_eV_per_atom": -0.638, "energy_above_hull_meV_per_atom": 1, "cohesive_energy_eV_per_atom": 3.32, "band_gap_eV": 0.0, "states_at_fermi_level_per_eV_per_atom": 0.28, "unenhanced_sommerfeld_coefficient_mJ_per_K2_per_mol_of_atoms": 0.66, "density_g_per_cm3": 8.11, "volume_Å3_per_atom": 21.59, "magnetic_order": "none", "formation_energy_with_spin_orbit_eV_per_atom": -0.654, "band_gap_with_spin_orbit_eV": 0.0, "states_at_fermi_level_with_spin_orbit_per_eV_per_atom": 0.28, "dimensions_of_bonding": 3, "is_polar": false, "nearest_neighbours_Å": {"Au–Ga": 2.68, "In–Ga": 2.85, "Ca–Au": 3.05}, "neighbours": {"Ca": "4 Au (1 at 3.05, 2 at 3.17 and 1 at 3.43 Å), 5 Ga (2 at 3.06, 1 at 3.30 and 2 at 3.41 Å) and 5 In (2 at 3.33, 1 at 3.42 and 2 at 3.57 Å)", "Au": "3 Ga (2 at 2.68 and 1 at 2.72 Å), 3 In (1 at 2.87 and 2 at 2.92 Å) and 4 Ca (1 at 3.05, 2 at 3.17 and 1 at 3.43 Å)", "In": "1 Ga at 2.85 Å, 3 Au (1 at 2.87 and 2 at 2.92 Å), 3 In (1 at 3.03 and 2 at 3.34 Å) and 5 Ca (2 at 3.33, 1 at 3.42 and 2 at 3.57 Å)", "Ga": "3 Au (2 at 2.68 and 1 at 2.72 Å), 1 Ga at 2.70 Å, 1 In at 2.85 Å and 5 Ca (2 at 3.06, 1 at 3.30 and 2 at 3.41 Å)"}, "shortest_distances_of_other_pairs_Å": {"Ca–Ca": 3.78}, "lowest_mixture_of_other_formulas": [{"formula": "CaAuIn2", "space_group": "Cmcm", "share_of_atoms": 0.5, "formation_energy_eV_per_atom": -0.638, "structure_is_from": "the Materials Project"}, {"formula": "CaAuGa3", "space_group": "Cmcm", "share_of_atoms": 0.312, "formation_energy_eV_per_atom": -0.56, "structure_is_by_analogy": true}, {"formula": "CaAuGa", "space_group": "Imm2", "share_of_atoms": 0.188, "formation_energy_eV_per_atom": -0.776, "structure_is_by_analogy": true}], "energy_above_that_mixture_meV_per_atom": 1}, "structure": {"cell": {"a": 10.551, "b": 4.522, "c": 7.245, "beta": 92.28}, "sites": [["Ca", "4i", 0.0825, 0, 0.2734], ["Au", "4i", 0.2064, 0, 0.718], ["In", "4i", 0.3624, 0, 0.0521], ["Ga", "4i", 0.3763, 0, 0.4454]], "relaxed_in": "r²SCAN", "before_relaxation": {"source": "a calculated one from the Open Quantum Materials Database", "space_group": "C2/m", "cell": {"a": 10.647, "b": 4.554, "c": 7.353, "beta": 92.33}, "sites": [["Ca", "4i", 0.0803, 0, 0.2718], ["Au", "4i", 0.2079, 0, 0.7181], ["In", "4i", 0.3619, 0, 0.0526], ["Ga", "4i", 0.3758, 0, 0.4475]]}}, "notes_on_the_results": {"notes": ["The CaAuGa in the mixture lies 7 meV per atom below a measured form, which is in space group Pnma (COD 1510615).", "The relaxed crystal is itself among the listed phases, one from OQMD.", "No moments survive from a start with parallel spins."]}, "run_times": {"relaxation_and_ground_state": ["The learned potential PET-MAD, first guess at the structure, which DFT may not use (8 atoms): 12 s on 4 vCPUs (Intel Xeon).", "Our DFT code, r²SCAN single point, 3 runs (8 atoms): from 13 s (200 k-points, light settings) to 18 s (200 k-points, spin-polarised, light settings) on 4 vCPUs (AMD EPYC), summing to 49 s.", "Our DFT code, r²SCAN single point (8 atoms, 576 k-points): 16 s on 16 vCPUs (AMD EPYC).", "Our DFT code, r²SCAN relaxation, 2 runs (8 atoms): 16 s (240 k-points, 7 steps) and 17 s (576 k-points, 4 steps) on 16 vCPUs (AMD EPYC).", "Our DFT code, r²SCAN single point with band energies (8 atoms, 288 k-points, bands at 377 k-points): 14 s on 16 vCPUs (AMD EPYC).", "Our DFT code, r²SCAN single point with density of states (8 atoms, 108 k-points, 864-point k-mesh for the density of states): 6 s on 16 vCPUs (AMD EPYC).", "Our DFT code, r²SCAN+SOC single point with density of states (8 atoms, 108 k-points, 864-point k-mesh for the density of states): 25 s on 16 vCPUs (AMD EPYC).", "Together these used 29 vCPU-minutes."]}}